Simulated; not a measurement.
{"formula": "GaAsO4", "space_group": "P3_121", "property": "relaxed structure and ground state", "method": {"name": "vdW-DF-cx", "program": "VASP 6.6.1", "in_general": "The crystal is relaxed with density functional theory in VASP, a plane-wave PAW code, using vdW-DF-cx, a nonlocal van der Waals functional, with spin. DFT starts from a learned potential's guess (PET-MAD or PET-OMat) where that lies near the starting structure, and from the starting structure too where the guess goes far. A few collinear magnetic orders are tried wherever a moment survives, and the relaxation keeps the starting symmetry unless such an order lowers it. All this is at 0 K, for perfectly ordered crystals, without zero-point energy, spin–orbit coupling or a Hubbard U. VASP gives the energies, forces and stresses, and our own optimiser moves the atoms and the cell, with the stress corrected for the finite cutoff."}, "values": {"volume_Å3_per_atom": 13.65, "density_g_per_cm3": 4.23, "formation_energy_eV_per_atom": -1.537, "band_gap_eV": 3.35, "least_direct_gap_eV": 3.41, "magnetic_order": "none"}, "structure": {"cell": {"a": 4.97, "c": 11.487}, "sites": [["Ga", "3a", 0.449, 0, "1/3"], ["As", "3b", 0.4468, 0, "5/6"], ["O", "6c", 0.0703, 0.6778, 0.285], ["O", "6c", 0.0922, 0.6999, 0.7969]], "relaxed_in": "vdW-DF-cx", "starting_structure": "a measured one from the Crystallography Open Database", "before_relaxation": {"space_group": "P3_121", "cell": {"a": 4.993, "c": 11.366}, "sites": [["Ga", "3a", 0.4504, 0, "1/3"], ["As", "3b", 0.4499, 0, "5/6"], ["O", "6c", 0.091, 0.6915, 0.2859], ["O", "6c", 0.0955, 0.6965, 0.7912]]}}, "measured": ["Measured at 293 K: a = 4.993 Å and c = 11.366 Å (Revue de Chimie Minerale 20, 338, 1983; COD 1518033). The relaxed volume is 0.1% larger. In the measured cell, the relaxed fractional coordinates put every atom within 0.10 Å of its measured place."], "notes_on_the_results": {"notes": ["Relaxed GaAsO₄: space group P3_121, 18 atoms in the primitive cell, 13.65 Å³ per atom, 4.23 g/cm³", "Neighbours: Ga has 4 O (2 at 1.84 and 2 at 1.85 Å) [GaO₄ tetrahedron, angles 104 to 114°]. As has 4 O at 1.70 Å [AsO₄ tetrahedron, angles 106 to 114°]. O1 has 1 As at 1.70 Å and 1 Ga at 1.84 Å (As–O–Ga 127°). O2 has 1 As at 1.70 Å and 1 Ga at 1.85 Å (As–O–Ga 126°).", "Formation energy: −1.537 eV per atom, from α-Ga (space group Cmce), grey As (space group R-3m) and O₂ molecules.", "Magnetism: no moments survive from a start with parallel spins.", "Band gap (vdW-DF-cx): 3.35 eV, indirect, from M to Γ. The least direct gap is 3.41 eV, at Γ."]}, "run_times": {"this_calculation": ["VASP, vdW-DF-cx single point, 2 runs (18 atoms): 41 s (36 k-points, spin-polarised, light settings) and 80 s (108 k-points) on 32 vCPUs (AMD EPYC).", "The learned potential PET-OMat, finite-difference Hessian to precondition DFT's relaxation (18 atoms): 15 s on 4 vCPUs (Intel Xeon).", "VASP, vdW-DF-cx relaxation (18 atoms, 36 k-points, 4 steps): 2.4 min on 32 vCPUs (AMD EPYC).", "VASP, vdW-DF-cx single point with band energies, 2 runs (18 atoms, 50 k-points): 64 s (bands at 27 k-points) and 2.3 min (bands at 78 k-points) on 32 vCPUs.", "Together these used 4.1 vCPU-hours."]}}